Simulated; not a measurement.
{"material": "amorphous Sr₀.₆B₀.₄O₀.₇₃N₀.₃₁ on GaSb", "family": "amorphous insulators on silicon, germanium and other cubic channels", "design": {"channel": "GaSb", "host": "Sr", "guest": "B", "share": 0.4, "nitrogen": 0.3}, "what": "one periodic stack of amorphous Sr₀.₆B₀.₄O₀.₇₃N₀.₃₁ and GaSb(001), with two interfaces", "formula": "Ga48Sr51B34N30O69Sb40", "method": "A stack is periodic, with two abrupt interfaces on GaSb(001), and has no native oxide, interlayer, hydrogen or fixed charge. Both of the channel's faces end in Ga. The insulator has just enough extra anions to take the electrons of the faces' cut bonds. The insulator was melted and quenched between the faces by the learned potential PET-MAD, with every mass set to 25 u, under restraints that keep the channel whole, its back bonds free of anions, the anions apart and the film unpolarised. Then r²SCAN relaxed it for up to about eight steps at one k-point, with the channel's inner planes held, and lined up the two sides by the potentials at their atoms. The insulator's edges are medians over 6 cells of the glass alone, which PET-MAD quenched and r²SCAN relaxed. They are from PBE0 with 1/ε∞ of exact exchange, in one snapshot of PET-MAD's zero-point and 300 K vibrations. The channel's edges are HSE06's at r²SCAN's lattice, with the valence edge raised as spin–orbit coupling raises r²SCAN's. The code is our DFT code, but for the channel's lattice and spin–orbit shift and the glass's ε∞, which are VASP's.", "check_against_measurements": {"summary": "This method failed its check, against internal photoemission from one group on 12 channels and photoemission from seven groups on silicon. Between channels, a change in the insulator's conduction edge over the channel's valence edge was 0.68 eV off (root mean square), where 0.5 was allowed and predicting no change gives 0.70. A change of insulator was 0.69 eV off for electrons, against 0.64, and 0.87 for holes, against 0.92. Without silica, both were about twice as far off as predicting no change. Against internal photoemission, the conduction edges of insulators other than silica lay 0.5 eV too low on silicon, on average, and 0.5 eV too high on germanium. Barriers for holes were 0.7 eV too high on average, and Al₂O₃'s and HfO₂'s on silicon 0.9 to 2.3 eV too high. Nine of the alloy channels weren't compared, SiGe among them. The channel's gap, which the barrier for electrons subtracts, is unchecked, as are the density, the permittivity and the bonds.", "properties": {}}, "caveats": ["The potential feels no long-range field, and it sets where the ions near the interface end up, and so the interface's dipole. Melting eight pairs again in r²SCAN moved their mean barriers by up to 0.7 eV, and the standard errors leave that out.", "A stack has a gap if r²SCAN gives it over 0.3 eV at its one k-point. The others are averaged in, and the mean is unsound if they are the majority.", "By our own rule, a cell is partly crystallised if its cations' strongest Bragg peak is over half a perfect crystal's. Glassy ones have 0.15 to 0.4 of it, and some lie between.", "The hybrid's gaps of these glasses can miss those of real films by about 2 eV either way. Silica's is 9.9 eV against a measured 8.9 (Afanas'ev and Stesmans, 2000)."], "this_stack": {"electron_barrier_ev": 1.849, "hole_barrier_ev": 2.527, "r2scan_gap_at_one_k_point_ev": 1.036}, "mean_of_all_stacks": {"electron_barrier_ev": 1.733, "hole_barrier_ev": 2.643, "percent_with_a_gap": 80.0}, "partly_crystallised": false, "strongest_bragg_peak_of_the_cations": 0.114, "mean_atom_of_the_channel_faces": {"bonds_to_insulator_anions": 2.062, "bonds_to_insulator_cations": 0.125, "bonds_along_the_face": 0.0, "share_with_under_four_bonds": 0.0}, "largest_force_left_ev_angstrom": 0.231, "quench_ps": 13.8, "structure_from_learned_potential": {"lattice_angstrom": [[12.272, 0.0, 0.0], [0.0, 12.272, 0.0], [0.0, 0.0, 38.577]], "sites_fractional": [["Ga", 0.9669, 0.9585, 0.4135], ["Ga", 0.296, 0.2902, 0.4007], ["Ga", 0.0382, 0.5243, 0.3983], ["Ga", 0.2384, 0.7348, 0.3995], ["Ga", 0.5258, 0.0572, 0.4026], ["Ga", 0.7427, 0.2237, 0.4059], ["Ga", 0.4956, 0.491, 0.3942], ["Ga", 0.7778, 0.7806, 0.4011], ["Sb", 0.1358, 0.3752, 0.3594], ["Sb", 0.3822, 0.1381, 0.3583], ["Sb", 0.1217, 0.882, 0.3642], ["Sb", 0.3806, 0.6326, 0.3572], ["Sb", 0.6407, 0.3718, 0.3602], ["Sb", 0.884, 0.1173, 0.3643], ["Sb", 0.6272, 0.887, 0.3615], ["Sb", 0.8806, 0.6284, 0.362], ["Ga", 0.0008, 0.2474, 0.3208], ["Ga", 0.2504, 0.0032, 0.3206], ["Ga", 0.0026, 0.7523, 0.3204], ["Ga", 0.2542, 0.5029, 0.3183], ["Ga", 0.5084, 0.2583, 0.3183], ["Ga", 0.7546, 0.0041, 0.3204], ["Ga", 0.5098, 0.7586, 0.3191], ["Ga", 0.7553, 0.5048, 0.3199], ["Sb", 0.125, 0.125, 0.2784], ["Sb", 0.375, 0.375, 0.2784], ["Sb", 0.125, 0.625, 0.2784], ["Sb", 0.375, 0.875, 0.2784], ["Sb", 0.625, 0.125, 0.2784], ["Sb", 0.875, 0.375, 0.2784], ["Sb", 0.625, 0.625, 0.2784], ["Sb", 0.875, 0.875, 0.2784], ["Ga", 0.0, 0.0, 0.2386], ["Ga", 0.25, 0.25, 0.2386], ["Ga", 0.0, 0.5, 0.2386], ["Ga", 0.25, 0.75, 0.2386], ["Ga", 0.5, 0.0, 0.2386], ["Ga", 0.75, 0.25, 0.2386], ["Ga", 0.5, 0.5, 0.2386], ["Ga", 0.75, 0.75, 0.2386], ["Sb", 0.125, 0.375, 0.1988], ["Sb", 0.375, 0.125, 0.1988], ["Sb", 0.125, 0.875, 0.1988], ["Sb", 0.375, 0.625, 0.1988], ["Sb", 0.625, 0.375, 0.1988], ["Sb", 0.875, 0.125, 0.1988], ["Sb", 0.625, 0.875, 0.1988], ["Sb", 0.875, 0.625, 0.1988], ["Ga", 0.0, 0.25, 0.1591], ["Ga", 0.25, 0.0, 0.1591], ["Ga", 0.0, 0.75, 0.1591], ["Ga", 0.25, 0.5, 0.1591], ["Ga", 0.5, 0.25, 0.1591], ["Ga", 0.75, 0.0, 0.1591], ["Ga", 0.5, 0.75, 0.1591], ["Ga", 0.75, 0.5, 0.1591], ["Sb", 0.125, 0.125, 0.1193], ["Sb", 0.375, 0.375, 0.1193], ["Sb", 0.125, 0.625, 0.1193], ["Sb", 0.375, 0.875, 0.1193], ["Sb", 0.625, 0.125, 0.1193], ["Sb", 0.875, 0.375, 0.1193], ["Sb", 0.625, 0.625, 0.1193], ["Sb", 0.875, 0.875, 0.1193], ["Ga", 0.0039, 0.9985, 0.0803], ["Ga", 0.2513, 0.2482, 0.0786], ["Ga", 0.9894, 0.513, 0.0788], ["Ga", 0.2488, 0.7516, 0.0781], ["Ga", 0.498, 0.0038, 0.0778], ["Ga", 0.7407, 0.256, 0.0798], ["Ga", 0.5035, 0.4991, 0.0785], ["Ga", 0.7542, 0.7441, 0.0778], ["Sb", 0.1211, 0.3848, 0.0438], ["Sb", 0.3735, 0.1295, 0.0346], ["Sb", 0.1232, 0.8834, 0.0353], ["Sb", 0.3815, 0.6312, 0.0397], ["Sb", 0.6189, 0.3702, 0.0354], ["Sb", 0.8775, 0.1314, 0.0449], ["Sb", 0.6359, 0.8827, 0.0411], ["Sb", 0.8812, 0.6355, 0.0326], ["Ga", 0.9798, 0.2733, 0.0071], ["Ga", 0.2209, 0.0341, 0.9937], ["Ga", 0.0017, 0.8116, 0.9818], ["Ga", 0.2703, 0.4746, 0.0047], ["Ga", 0.4659, 0.2801, 0.9919], ["Ga", 0.8028, 0.9785, 0.0058], ["Ga", 0.5197, 0.7574, 0.0005], ["Ga", 0.763, 0.4796, 0.9971], ["Sr", 0.5527, 0.3775, 0.9112], ["N", 0.9202, 0.3841, 0.7635], ["B", 0.0441, 0.2135, 0.5313], ["Sr", 0.7007, 0.899, 0.673], ["O", 0.8763, 0.3865, 0.9822], ["O", 0.134, 0.2734, 0.5395], ["Sr", 0.795, 0.7023, 0.9461], ["N", 0.8531, 0.8692, 0.7187], ["O", 0.8323, 0.9774, 0.6085], ["B", 0.1013, 0.2053, 0.9596], ["O", 0.6511, 0.6664, 0.8744], ["Sr", 0.0546, 0.5431, 0.6289], ["O", 0.2899, 0.9612, 0.8542], ["N", 0.3587, 0.9462, 0.7071], ["N", 0.2335, 0.4892, 0.5963], ["O", 0.1741, 0.7704, 0.6256], ["Sr", 0.6099, 0.0361, 0.5888], ["N", 0.6251, 0.1454, 0.425], ["N", 0.0302, 0.4564, 0.4439], ["O", 0.9598, 0.5733, 0.495], ["O", 0.3439, 0.8506, 0.6105], ["B", 0.2319, 0.8456, 0.6053], ["Sr", 0.2171, 0.1239, 0.5751], ["B", 0.7887, 0.2804, 0.8621], ["O", 0.1336, 0.5817, 0.7767], ["Sr", 0.1813, 0.1497, 0.7889], ["O", 0.0016, 0.5605, 0.8589], ["Sr", 0.7463, 0.0358, 0.4631], ["O", 0.8385, 0.3573, 0.8406], ["O", 0.8992, 0.8614, 0.5352], ["B", 0.2354, 0.6217, 0.7687], ["O", 0.3301, 0.5593, 0.7699], ["Sr", 0.5002, 0.2016, 0.7565], ["O", 0.5834, 0.3941, 0.6538], ["Sr", 0.2758, 0.7649, 0.9629], ["Sr", 0.2529, 0.0173, 0.4365], ["O", 0.0704, 0.0161, 0.905], ["N", 0.3997, 0.6708, 0.6854], ["Sr", 0.6753, 0.5201, 0.7018], ["O", 0.6345, 0.6279, 0.7521], ["N", 0.196, 0.117, 0.6417], ["B", 0.8749, 0.5623, 0.5736], ["B", 0.2755, 0.0165, 0.7237], ["Sr", 0.1234, 0.5585, 0.9152], ["N", 0.2259, 0.9847, 0.9471], ["Sr", 0.7142, 0.8157, 0.7615], ["Sr", 0.7096, 0.4021, 0.7906], ["B", 0.5617, 0.6027, 0.8631], ["O", 0.2473, 0.7296, 0.7576], ["O", 0.6034, 0.8706, 0.5504], ["O", 0.4205, 0.4129, 0.5754], ["Sr", 0.0801, 0.7833, 0.7867], ["O", 0.6981, 0.2179, 0.5931], ["O", 0.3965, 0.2549, 0.491], ["Sr", 0.8211, 0.7439, 0.4867], ["Sr", 0.3872, 0.0206, 0.6427], ["O", 0.7122, 0.3098, 0.8859], ["Sr", 0.3477, 0.6533, 0.6168], ["O", 0.8272, 0.7558, 0.6402], ["N", 0.3611, 0.2639, 0.8056], ["O", 0.023, 0.7544, 0.8481], ["B", 0.8863, 0.0243, 0.6368], ["B", 0.1001, 0.0675, 0.6409], ["O", 0.1549, 0.1702, 0.9294], ["N", 0.867, 0.8782, 0.9733], ["N", 0.2426, 0.2333, 0.445], ["O", 0.6165, 0.6659, 0.9761], ["N", 0.4519, 0.6473, 0.8633], ["O", 0.3966, 0.6719, 0.5515], ["O", 0.5838, 0.4953, 0.8529], ["B", 0.7445, 0.2341, 0.7332], ["Sr", 0.0411, 0.4267, 0.8155], ["N", 0.3711, 0.3926, 0.9776], ["B", 0.9359, 0.8046, 0.7192], ["Sr", 0.7999, 0.5027, 0.883], ["O", 0.0778, 0.7383, 0.9486], ["O", 0.8052, 0.2696, 0.4478], ["Sr", 0.999, 0.1949, 0.886], ["Sr", 0.0007, 0.8434, 0.5964], ["N", 0.8081, 0.9201, 0.8099], ["Sr", 0.5656, 0.3237, 0.4569], ["O", 0.1267, 0.1581, 0.9907], ["B", 0.4956, 0.363, 0.6703], ["O", 0.3955, 0.3977, 0.4177], ["O", 0.1856, 0.9071, 0.5792], ["O", 0.6216, 0.3638, 0.5154], ["O", 0.283, 0.5539, 0.9599], ["O", 0.1419, 0.5093, 0.6841], ["O", 0.5773, 0.0335, 0.6493], ["Sr", 0.5135, 0.7826, 0.9069], ["Sr", 0.8462, 0.1039, 0.5578], ["O", 0.3026, 0.7198, 0.901], ["Sr", 0.8091, 0.4037, 0.5035], ["Sr", 0.6748, 0.1934, 0.6596], ["B", 0.974, 0.667, 0.8647], ["Sr", 0.457, 0.715, 0.752], ["O", 0.6367, 0.2274, 0.8021], ["N", 0.7609, 0.5672, 0.5623], ["B", 0.9446, 0.3738, 0.9524], ["B", 0.78, 0.9286, 0.9479], ["N", 0.2558, 0.8876, 0.4921], ["Sr", 0.742, 0.4078, 0.6035], ["B", 0.3246, 0.4458, 0.5848], ["Sr", 0.7681, 0.7693, 0.5768], ["B", 0.3302, 0.6138, 0.5321], ["O", 0.5951, 0.7164, 0.664], ["B", 0.6469, 0.9241, 0.5218], ["B", 0.4615, 0.9307, 0.7195], ["N", 0.3119, 0.744, 0.4432], ["B", 0.4016, 0.2561, 0.8367], ["O", 0.1458, 0.6215, 0.41], ["Sr", 0.9999, 0.5369, 0.7219], ["O", 0.4407, 0.2591, 0.8684], ["B", 0.2794, 0.8108, 0.4693], ["O", 0.9409, 0.6515, 0.5821], ["B", 0.3821, 0.9759, 0.8693], ["O", 0.6509, 0.8734, 0.4897], ["Sr", 0.3129, 0.5006, 0.7075], ["Sr", 0.2118, 0.7997, 0.6961], ["O", 0.8184, 0.1716, 0.8598], ["Sr", 0.2651, 0.5296, 0.4504], ["O", 0.751, 0.0316, 0.9629], ["Sr", 0.6202, 0.1338, 0.8537], ["B", 0.3194, 0.2458, 0.4691], ["O", 0.0368, 0.0357, 0.4488], ["N", 0.4866, 0.54, 0.9474], ["O", 0.7023, 0.5711, 0.4789], ["O", 0.4418, 0.9813, 0.4333], ["B", 0.905, 0.9503, 0.8001], ["Sr", 0.3514, 0.1545, 0.9166], ["O", 0.6833, 0.6947, 0.4322], ["B", 0.9957, 0.5215, 0.4686], ["Sr", 0.3928, 0.4854, 0.8261], ["B", 0.4986, 0.6975, 0.6751], ["N", 0.0048, 0.0145, 0.6393], ["Sr", 0.7839, 0.8234, 0.8656], ["O", 0.5031, 0.2084, 0.951], ["Sr", 0.5136, 0.8101, 0.4433], ["Sr", 0.8832, 0.1841, 0.7999], ["Sr", 0.1508, 0.8488, 0.8876], ["O", 0.277, 0.5474, 0.8729], ["O", 0.564, 0.5365, 0.4369], ["O", 0.1688, 0.981, 0.7241], ["B", 0.3444, 0.6364, 0.8792], ["N", 0.0633, 0.2374, 0.7387], ["O", 0.0011, 0.985, 0.7904], ["N", 0.0133, 0.279, 0.9588], ["O", 0.9526, 0.2558, 0.5147], ["N", 0.4117, 0.331, 0.6888], ["Sr", 0.0076, 0.242, 0.4497], ["O", 0.948, 0.4396, 0.9249], ["O", 0.416, 0.0783, 0.5742], ["O", 0.8294, 0.0712, 0.6634], ["O", 0.6872, 0.0305, 0.5256], ["Sr", 0.5618, 0.0095, 0.9517], ["N", 0.5553, 0.9026, 0.7332], ["B", 0.1473, 0.0443, 0.9279], ["O", 0.689, 0.5085, 0.9519], ["O", 0.8069, 0.1514, 0.7395], ["Sr", 0.1059, 0.4674, 0.5426], ["B", 0.3869, 0.4973, 0.9593], ["Sr", 0.3838, 0.8904, 0.5473], ["O", 0.0413, 0.1027, 0.5411], ["B", 0.6535, 0.5975, 0.4482], ["N", 0.857, 0.5644, 0.6687], ["O", 0.0594, 0.2357, 0.8298], ["Sr", 0.0574, 0.9369, 0.5068], ["N", 0.2697, 0.5525, 0.5126], ["B", 0.5907, 0.5694, 0.9589], ["Sr", 0.5821, 0.5468, 0.5306], ["O", 0.8951, 0.6852, 0.8902], ["N", 0.4707, 0.999, 0.8876], ["Sr", 0.5044, 0.2521, 0.5488], ["Sr", 0.9673, 0.0554, 0.7128], ["B", 0.9908, 0.3121, 0.7494], ["O", 0.4575, 0.8402, 0.9666], ["N", 0.8577, 0.8688, 0.4321], ["O", 0.9252, 0.459, 0.5801], ["Sr", 0.2173, 0.2386, 0.6936], ["N", 0.7171, 0.8767, 0.9228], ["O", 0.3059, 0.1168, 0.737], ["B", 0.8408, 0.6607, 0.6543], ["O", 0.0228, 0.7441, 0.7233], ["N", 0.6751, 0.3122, 0.7253]]}, "structure_after_r2scan": {"lattice_angstrom": [[12.272, 0.0, 0.0], [0.0, 12.272, 0.0], [0.0, 0.0, 38.577]], "sites_fractional": [["Ga", 0.9588, 0.9549, 0.4105], ["Ga", 0.2845, 0.2879, 0.3964], ["Ga", 0.0301, 0.5208, 0.3953], ["Ga", 0.2318, 0.7281, 0.3974], ["Ga", 0.5187, 0.0484, 0.4009], ["Ga", 0.7335, 0.2191, 0.4054], ["Ga", 0.4846, 0.4867, 0.3924], ["Ga", 0.7732, 0.7744, 0.4012], ["Sb", 0.1295, 0.3756, 0.3564], ["Sb", 0.3786, 0.1358, 0.3566], ["Sb", 0.1171, 0.8775, 0.3628], ["Sb", 0.377, 0.6313, 0.3557], ["Sb", 0.6358, 0.3705, 0.3602], ["Sb", 0.8771, 0.1158, 0.3637], ["Sb", 0.6265, 0.8841, 0.3612], ["Sb", 0.8751, 0.6274, 0.361], ["Ga", 0.9968, 0.2435, 0.32], ["Ga", 0.2472, 0.0006, 0.3202], ["Ga", 0.9999, 0.7494, 0.3196], ["Ga", 0.2523, 0.5019, 0.317], ["Ga", 0.5071, 0.2569, 0.3178], ["Ga", 0.752, 0.0022, 0.3197], ["Ga", 0.5089, 0.758, 0.3187], ["Ga", 0.7516, 0.5022, 0.3195], ["Sb", 0.125, 0.125, 0.2784], ["Sb", 0.375, 0.375, 0.2784], ["Sb", 0.125, 0.625, 0.2784], ["Sb", 0.375, 0.875, 0.2784], ["Sb", 0.625, 0.125, 0.2784], ["Sb", 0.875, 0.375, 0.2784], ["Sb", 0.625, 0.625, 0.2784], ["Sb", 0.875, 0.875, 0.2784], ["Ga", 0.0, 0.0, 0.2386], ["Ga", 0.25, 0.25, 0.2386], ["Ga", 0.0, 0.5, 0.2386], ["Ga", 0.25, 0.75, 0.2386], ["Ga", 0.5, 0.0, 0.2386], ["Ga", 0.75, 0.25, 0.2386], ["Ga", 0.5, 0.5, 0.2386], ["Ga", 0.75, 0.75, 0.2386], ["Sb", 0.125, 0.375, 0.1988], ["Sb", 0.375, 0.125, 0.1988], ["Sb", 0.125, 0.875, 0.1988], ["Sb", 0.375, 0.625, 0.1988], ["Sb", 0.625, 0.375, 0.1988], ["Sb", 0.875, 0.125, 0.1988], ["Sb", 0.625, 0.875, 0.1988], ["Sb", 0.875, 0.625, 0.1988], ["Ga", 0.0, 0.25, 0.1591], ["Ga", 0.25, 0.0, 0.1591], ["Ga", 0.0, 0.75, 0.1591], ["Ga", 0.25, 0.5, 0.1591], ["Ga", 0.5, 0.25, 0.1591], ["Ga", 0.75, 0.0, 0.1591], ["Ga", 0.5, 0.75, 0.1591], ["Ga", 0.75, 0.5, 0.1591], ["Sb", 0.125, 0.125, 0.1193], ["Sb", 0.375, 0.375, 0.1193], ["Sb", 0.125, 0.625, 0.1193], ["Sb", 0.375, 0.875, 0.1193], ["Sb", 0.625, 0.125, 0.1193], ["Sb", 0.875, 0.375, 0.1193], ["Sb", 0.625, 0.625, 0.1193], ["Sb", 0.875, 0.875, 0.1193], ["Ga", 0.003, 0.9994, 0.0801], ["Ga", 0.2517, 0.2468, 0.0784], ["Ga", 0.9926, 0.51, 0.0785], ["Ga", 0.2502, 0.7509, 0.0783], ["Ga", 0.4979, 0.0027, 0.0772], ["Ga", 0.7424, 0.2539, 0.0793], ["Ga", 0.5054, 0.4967, 0.0784], ["Ga", 0.7546, 0.7434, 0.0778], ["Sb", 0.1236, 0.3821, 0.0423], ["Sb", 0.3682, 0.1245, 0.0332], ["Sb", 0.1222, 0.8797, 0.0359], ["Sb", 0.3818, 0.6277, 0.0398], ["Sb", 0.6164, 0.3631, 0.0347], ["Sb", 0.8766, 0.1284, 0.0429], ["Sb", 0.6342, 0.879, 0.0402], ["Sb", 0.8795, 0.6294, 0.0327], ["Ga", 0.9869, 0.2662, 0.006], ["Ga", 0.2126, 0.0278, 0.9922], ["Ga", 0.9955, 0.7939, 0.9862], ["Ga", 0.276, 0.4714, 0.0041], ["Ga", 0.4626, 0.2695, 0.9899], ["Ga", 0.8002, 0.9735, 0.0048], ["Ga", 0.5195, 0.7489, 0.9996], ["Ga", 0.7612, 0.471, 0.997], ["Sr", 0.5408, 0.3622, 0.9103], ["N", 0.9246, 0.3635, 0.7571], ["B", 0.0399, 0.1973, 0.5281], ["Sr", 0.6702, 0.8652, 0.6739], ["O", 0.8753, 0.3791, 0.9828], ["O", 0.1355, 0.2419, 0.5396], ["Sr", 0.8097, 0.6876, 0.9466], ["N", 0.8117, 0.8436, 0.7227], ["O", 0.8021, 0.9392, 0.6068], ["B", 0.0954, 0.2, 0.9561], ["O", 0.6331, 0.6401, 0.8672], ["Sr", 0.0278, 0.5432, 0.6251], ["O", 0.2867, 0.9438, 0.8535], ["N", 0.3279, 0.9036, 0.7066], ["N", 0.1937, 0.4558, 0.5975], ["O", 0.1482, 0.7347, 0.6183], ["Sr", 0.5882, 0.025, 0.5865], ["N", 0.6155, 0.1394, 0.4234], ["N", 0.0243, 0.4504, 0.4404], ["O", 0.9368, 0.5488, 0.4928], ["O", 0.3229, 0.8124, 0.6077], ["B", 0.2116, 0.8111, 0.6006], ["Sr", 0.1965, 0.087, 0.5744], ["B", 0.772, 0.2799, 0.8578], ["O", 0.0964, 0.5683, 0.773], ["Sr", 0.1682, 0.1385, 0.7882], ["O", 0.9882, 0.5523, 0.8563], ["Sr", 0.7247, 0.0183, 0.4616], ["O", 0.8178, 0.3565, 0.8351], ["O", 0.8815, 0.8584, 0.5316], ["B", 0.201, 0.596, 0.7651], ["O", 0.2885, 0.5227, 0.766], ["Sr", 0.4757, 0.1953, 0.755], ["O", 0.5581, 0.3525, 0.6533], ["Sr", 0.2658, 0.7603, 0.9624], ["Sr", 0.2465, 0.0135, 0.4344], ["O", 0.0657, 0.0044, 0.9009], ["N", 0.3787, 0.6235, 0.683], ["Sr", 0.6451, 0.4901, 0.6996], ["O", 0.61, 0.5853, 0.7539], ["N", 0.1797, 0.063, 0.6415], ["B", 0.8453, 0.5484, 0.5702], ["B", 0.255, 0.9722, 0.7284], ["Sr", 0.1149, 0.5505, 0.917], ["N", 0.2132, 0.9745, 0.9455], ["Sr", 0.6768, 0.7797, 0.7649], ["Sr", 0.6598, 0.4032, 0.7927], ["B", 0.5382, 0.5836, 0.8562], ["O", 0.2254, 0.7014, 0.7542], ["O", 0.5822, 0.8547, 0.5494], ["O", 0.3771, 0.3694, 0.5783], ["Sr", 0.0692, 0.7903, 0.7805], ["O", 0.7021, 0.1894, 0.5956], ["O", 0.3797, 0.2464, 0.4854], ["Sr", 0.8057, 0.7277, 0.4874], ["Sr", 0.37, 0.9734, 0.6418], ["O", 0.7024, 0.3123, 0.8832], ["Sr", 0.3209, 0.6147, 0.6141], ["O", 0.7959, 0.7254, 0.6426], ["N", 0.3423, 0.2532, 0.8049], ["O", 0.0155, 0.7448, 0.8426], ["B", 0.8615, 0.9845, 0.6342], ["B", 0.0784, 0.0267, 0.6382], ["O", 0.1452, 0.1594, 0.9261], ["N", 0.8644, 0.8664, 0.9748], ["N", 0.2248, 0.2308, 0.4399], ["O", 0.6181, 0.6564, 0.9762], ["N", 0.431, 0.6319, 0.8607], ["O", 0.3797, 0.6388, 0.5489], ["O", 0.5514, 0.4796, 0.842], ["B", 0.7178, 0.2296, 0.7312], ["Sr", 0.0189, 0.4179, 0.8124], ["N", 0.3789, 0.3917, 0.977], ["B", 0.8989, 0.7845, 0.7205], ["Sr", 0.7984, 0.4958, 0.8821], ["O", 0.0647, 0.7215, 0.9508], ["O", 0.7928, 0.2674, 0.4473], ["Sr", 0.9829, 0.1773, 0.8828], ["Sr", 0.9828, 0.8216, 0.5868], ["N", 0.7572, 0.9127, 0.81], ["Sr", 0.5525, 0.3159, 0.4542], ["O", 0.1186, 0.1514, 0.9876], ["B", 0.4708, 0.3244, 0.6705], ["O", 0.3838, 0.3924, 0.4148], ["O", 0.1719, 0.8775, 0.5747], ["O", 0.5966, 0.3462, 0.515], ["O", 0.286, 0.5499, 0.9592], ["O", 0.1186, 0.5533, 0.6815], ["O", 0.558, 0.0074, 0.6473], ["Sr", 0.505, 0.7461, 0.9087], ["Sr", 0.8338, 0.0632, 0.5571], ["O", 0.2866, 0.7048, 0.9], ["Sr", 0.7922, 0.3877, 0.5039], ["Sr", 0.6694, 0.1593, 0.659], ["B", 0.9656, 0.6607, 0.8607], ["Sr", 0.428, 0.6694, 0.7484], ["O", 0.6112, 0.2139, 0.7996], ["N", 0.7312, 0.552, 0.5603], ["B", 0.9404, 0.3724, 0.9524], ["B", 0.7785, 0.9098, 0.9484], ["N", 0.241, 0.8823, 0.4893], ["Sr", 0.7237, 0.3839, 0.6014], ["B", 0.2823, 0.4044, 0.5875], ["Sr", 0.7326, 0.7498, 0.5806], ["B", 0.3076, 0.5856, 0.53], ["O", 0.5681, 0.6805, 0.659], ["B", 0.6267, 0.9067, 0.5205], ["B", 0.4315, 0.8831, 0.7174], ["N", 0.3015, 0.7346, 0.4421], ["B", 0.3897, 0.2384, 0.8348], ["O", 0.1352, 0.6192, 0.4075], ["Sr", 0.9698, 0.5269, 0.7194], ["O", 0.4332, 0.2341, 0.8657], ["B", 0.2662, 0.804, 0.4671], ["O", 0.9075, 0.6403, 0.5795], ["B", 0.3817, 0.9521, 0.8677], ["O", 0.6314, 0.8542, 0.4887], ["Sr", 0.2712, 0.4641, 0.7036], ["Sr", 0.1802, 0.7492, 0.6919], ["O", 0.8022, 0.1713, 0.8552], ["Sr", 0.2473, 0.5203, 0.4485], ["O", 0.7496, 0.0169, 0.9606], ["Sr", 0.6139, 0.106, 0.8477], ["B", 0.3009, 0.2414, 0.4641], ["O", 0.0342, 0.0319, 0.4444], ["N", 0.4885, 0.5393, 0.9438], ["O", 0.6891, 0.5554, 0.4768], ["O", 0.4356, 0.9706, 0.4312], ["B", 0.8507, 0.9422, 0.7967], ["Sr", 0.3461, 0.1288, 0.9141], ["O", 0.6775, 0.6848, 0.431], ["B", 0.9796, 0.5059, 0.4659], ["Sr", 0.357, 0.4675, 0.8241], ["B", 0.4745, 0.6564, 0.6715], ["N", 0.9797, 0.9867, 0.6306], ["Sr", 0.7556, 0.8057, 0.865], ["O", 0.4928, 0.1959, 0.9486], ["Sr", 0.5013, 0.7963, 0.44], ["Sr", 0.8634, 0.1869, 0.7946], ["Sr", 0.1407, 0.8345, 0.8847], ["O", 0.2579, 0.5316, 0.8729], ["O", 0.5485, 0.5344, 0.4354], ["O", 0.149, 0.9396, 0.7345], ["B", 0.326, 0.6213, 0.8778], ["N", 0.0594, 0.209, 0.7328], ["O", 0.9426, 0.978, 0.7839], ["N", 0.0134, 0.2799, 0.9564], ["O", 0.9624, 0.2607, 0.5111], ["N", 0.3858, 0.2969, 0.6894], ["Sr", 0.9965, 0.2364, 0.4467], ["O", 0.938, 0.4446, 0.9263], ["O", 0.3948, 0.0517, 0.5717], ["O", 0.8121, 0.0214, 0.6637], ["O", 0.6659, 0.0131, 0.5239], ["Sr", 0.5622, 0.9906, 0.9492], ["N", 0.5269, 0.8475, 0.7281], ["B", 0.1377, 0.0344, 0.9253], ["O", 0.689, 0.499, 0.9516], ["O", 0.7847, 0.1484, 0.733], ["Sr", 0.0805, 0.4311, 0.5396], ["B", 0.3912, 0.4954, 0.9579], ["Sr", 0.3664, 0.8645, 0.5448], ["O", 0.0203, 0.0866, 0.5346], ["B", 0.6426, 0.5885, 0.4466], ["N", 0.8274, 0.5279, 0.6656], ["O", 0.041, 0.2229, 0.8265], ["Sr", 0.0384, 0.9246, 0.4983], ["N", 0.2403, 0.5296, 0.5112], ["B", 0.5924, 0.5619, 0.958], ["Sr", 0.5634, 0.5322, 0.5272], ["O", 0.8885, 0.6839, 0.8865], ["N", 0.4715, 0.9737, 0.8857], ["Sr", 0.4623, 0.2324, 0.5429], ["Sr", 0.9385, 0.0294, 0.7152], ["B", 0.9922, 0.2899, 0.7432], ["O", 0.4521, 0.8269, 0.9655], ["N", 0.8534, 0.8642, 0.432], ["O", 0.8992, 0.4464, 0.5745], ["Sr", 0.2141, 0.1793, 0.6926], ["N", 0.7156, 0.8526, 0.9242], ["O", 0.2939, 0.0727, 0.7397], ["B", 0.8092, 0.6275, 0.654], ["O", 0.9912, 0.7328, 0.7217], ["N", 0.643, 0.3045, 0.7267]]}, "definitions": "The barrier for holes is the channel's valence edge less the insulator's, and that for electrons is the insulator's conduction edge less the channel's. By our own rule, the glass's valence edge passes over one filled level for every 20 anions, which in oxides usually puts it 0.2 to 0.7 eV under the highest, and with nitrogen can put it further. Its conduction edge passes over up to as many empty levels that are spread over fewer than ten atoms.", "run_times": ["r²SCAN and HSE06 on the channel's crystal in our DFT code (8 atoms): 64 s on 16 vCPUs (AMD EPYC).", "melt, quench and vibrations of the glass with PET-MAD, 6 runs (117 atoms): 957 to 3,078 s each on 4 vCPUs (AMD EPYC, Intel Xeon).", "r²SCAN relaxation of the glass in our DFT code, 6 runs (117 atoms): 251 to 1,300 s each on 16 vCPUs (AMD EPYC, Intel Xeon).", "levels of the glass in our DFT code, once with HSE06 and twice with dielectric-dependent PBE0, 6 runs (117 atoms): 230 to 487 s each on 16 vCPUs (AMD EPYC, Intel Xeon).", "melt and quench of the insulator on the channel with PET-MAD, 10 runs (272 atoms): 615 to 1,948 s each on 16 vCPUs (AMD EPYC, Intel Xeon).", "r²SCAN relaxation of the stack in our DFT code, 10 runs (272 atoms): 519 to 1,166 s each on 16 vCPUs (AMD EPYC, Intel Xeon)."]}